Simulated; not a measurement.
{"formula": "Ag6CrF12", "space_group": "R-3", "property": "band gap", "method": {"name": "HSE06, without phonons or spin–orbit coupling", "program": "dft", "known_error": "In our tests on 44 magnetic insulators of 3d metals, HSE06 missed the measured gap, mostly an edge of absorption, by 0.7 eV on average, and was usually too wide."}, "notes": ["HSE06 can hold up moments and open a false gap in a compound that is really a metal, as many with one d electron or a mixed valence are.", "Coordinates of k are in the reciprocal axes of the conventional cell.", "The remaining notes are on the crystal's structure and ground state.", "Without a U, r²SCAN can turn an insulating oxide or halide with moments into a metal.", "r²SCAN can give a metal moments that are too large, or that the real one lacks, and can choose the wrong order."], "caution": "The crystal's structure or ground state is in some doubt; see the notes after the results.", "values": {"band_gap_eV": 0.2, "gap_type": "direct", "valence_top_at": "zone-boundary point k = (0.5, 0, 0.5)", "conduction_bottom_at": "zone-boundary point k = (0.5, 0, 0.5)", "least_direct_gap_eV": 0.2}, "structure": {"cell": {"a": 9.935, "c": 9.559}, "sites": [["Ag", "18f", 0.0439, 0.2529, 0.6555], ["Cr", "3a", 0, 0, 0], ["F", "18f", 0.02, 0.2286, 0.3974], ["F", "18f", 0.0451, 0.176, 0.8921]], "relaxed_in": "r²SCAN", "starting_structure": "a calculated one from the Alexandria database"}, "ground_state": {"method": "r²SCAN", "program": "dft", "energy_above_hull_meV_per_atom": 0, "band_gap_eV": 0.0, "magnetic_order": "ferrimagnetic"}, "notes_on_the_results": {"notes": ["Both edges belong to the spin of the positive moments.", "The remaining notes are on the crystal's structure and ground state.", "A non-collinear magnetic order, of which none was calculated, is likely to be lower."]}, "run_times": {"this_property": ["HSE06 single point with band energies, 3 runs (19 atoms, 4×4×4 k-mesh, spin-polarised): from 1.9 min to 2.1 min (both of those: bands at 9 k-points) on 16 vCPUs (AMD EPYC), summing to 6.0 min.", "PBEsol+U single point, 2 runs (19 atoms, 3×3×3 k-mesh, spin-polarised): 14 to 15 s each on 4 vCPUs (AMD EPYC).", "PBEsol+U search for the lowest filling of the orbitals (19 atoms, 3×3×3 k-mesh, spin-polarised, light settings): 16 s on 4 vCPUs (AMD EPYC).", "HSE06 single point with band energies (19 atoms, 4×4×4 k-mesh, bands at 7 k-points, spin-polarised): 3.8 min on 32 vCPUs (AMD EPYC).", "Together these used 3.7 vCPU-hours."]}}